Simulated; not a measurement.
{"step": "cyclo[CCHCH(O)CHCH]* + O* → cyclo[CCCH(O)CHCH]* + OH*", "face": "Ru(10-11)", "about": "Part of a network of reactions for the thermal atomic layer deposition of Ru on itself. The slab was cut from the crystal at rev-vdW-DF2's lattice (a = 2.711, c = 4.276 Å), and is 6.5 Å thick, with its lowest 50% of atoms held. In rev-vdW-DF2 its surface energy is 10% above that of the lowest face that was tried, (0001). In rev-vdW-DF2's tests of this slab with Cl, CO and an adatom, a finer k-mesh than the energies' moved an energy of adsorption by up to 0.02 eV (1.0%), a wider cell (where the site was the same) by 0.008 eV (0.4%), and more held layers by 0.09 eV (4.8%), where the percentages are of those energies' mean size.", "method": "Plane-wave PAW DFT in our DFT code. rev-vdW-DF2 made the structures and vibrations, from starts that learned potentials proposed, and r²SCAN+rVV10, optB88-vdW and RPBE are single points on those structures. optB88-vdW is close kin to rev-vdW-DF2, so their agreement shows little, and RPBE has no dispersion, so it binds large fragments too weakly. A star marks what is adsorbed. Each fragment is alone in its cell on a clean face, where a film that grows is crowded and rough. Energies are electronic, with no zero-point energy unless they say so. The slab is Ru56, with its lowest 28 atoms held, in a cell of 0.93 nm² by 22.5 Å, with a dipole correction. Its k-mesh is 2×2 shifted for structures and 3×3 for energies, which are extrapolated from a Gaussian smearing of 0.2 eV. Each energy had a search for lower electronic states. rev-vdW-DF2's also tested for a magnet, and the other methods have spin only where it found one. Wavenumbers are with the slab held still, so by the reduced mass the stretch of a bond to one of its atoms is too low, by up to about half where that atom is much the lighter. Reactants and products are each at their lowest found, and apart, from runs that aren't among those timed here. Atoms count as bonded within 1.22 times the sum of their covalent radii plus 0.1 Å, and hollows of different stacking aren't told apart.", "search": "The learned potential PET-MAD began 18 scans and 40 guesses with the bonds half made, and refined the lowest, which it also tried at 24 other places. Another learned potential climbed from 32 copies of the lowest tops. DFT tried 4 of the lowest paths, and a lower one may exist. Moves between sites and conformers are taken to be faster than the step. One calculator jumped between all these structures, which is the likely cause of any warning on its trajectory's energy.", "known_errors": ["Against 15 barriers of small molecules on Ru, Rh, Ir and NiAl, derived from measurements (three are those of functionals that match molecular beams, one of them RPBE), the mean absolute error was 0.41 eV (46% of the mean size) in rev-vdW-DF2, 0.50 (55%) in r²SCAN+rVV10, 0.35 (39%) in optB88-vdW and 0.16 (18%) in RPBE. On average rev-vdW-DF2 put the 7 from the gas 0.56 eV (77%) too low, the 5 splittings on the surface 0.29 eV (31%) too low and the 3 recombinations 0.28 eV (22%) too high. In rev-vdW-DF2, 29 differences between them of over 0.2 eV (0.87 on average) were 58% off, and 86% had the right sign. So rev-vdW-DF2 missed our pass mark (0.2 eV and 25%, with differences under 50% off and 85% right in sign). RPBE met it. Trends between faces are barely tested. No measured case had a halogen, a precursor or a large ligand, or was on Mo or a silicide.", "A random 162 steps were searched again on PET-MAD alone, about three times as hard and from another seed. In rev-vdW-DF2 its top was over 0.1 eV lower (about 14% of a typical barrier) in 24, and that much higher in 11. Only 10 of the lower ones were converged saddles that lead to the products, and those were at most 0.5 eV lower.", "As a test of the program alone, VASP made r²SCAN+rVV10 single points on the same structures for 1099 steps of smaller fragments without spin. Its barriers differed from our DFT code's by a mean 0.004 eV (0.6% of their mean size), and by at most 0.03."], "outcome": "The top is a saddle that was converged on DFT's forces, with a negative curvature along its mode. DFT relaxations from its two sides gave the structures before and after it. Those could stop at 0.05 eV/Å, so either may be a shelf and no true minimum.", "top_above_the_reactants_eV": {"rev-vdW-DF2": 1.7, "r²SCAN+rVV10": 1.75, "optB88-vdW": 1.73, "RPBE": 1.77, "range": "0.07 eV, 4% of their mean size (0.05 eV without RPBE)"}, "reaction_energy_eV": {"rev-vdW-DF2": 0.84, "r²SCAN+rVV10": 0.77, "optB88-vdW": 0.85, "RPBE": 0.92, "range": "0.15 eV, 18% of their mean size (0.08 eV without RPBE)", "signs": "agree"}, "rates": {"about": "By transition-state theory, at kT/h over the highest in free energy of the top and the two sides, with no tunnelling, diffusion or count of equivalent paths. Where two fragments meet, a constant is per site, and is to be multiplied by both coverages. The adsorbate's atoms vibrate harmonically on a rigid slab, with imaginary modes and those under 50 cm⁻¹ raised to that, which understates the entropy of what is loosely bound.", "°C": [200, 300, 400], "forward": {"rev-vdW-DF2_zero_point_change_to_the_top_eV": -0.11, "rev-vdW-DF2_prefactor_over_the_top_at_300_°C_per_s": "7.5e+12", "log10_rate_constant_per_s": {"rev-vdW-DF2": [-4.1, -1.1, 1.0], "r²SCAN+rVV10": [-4.7, -1.6, 0.6], "optB88-vdW": [-4.4, -1.4, 0.8], "RPBE": [-4.9, -1.8, 0.5], "range": [0.8, 0.7, 0.5], "range_without_RPBE": [0.6, 0.5, 0.4]}}, "backward": {"rev-vdW-DF2_zero_point_change_to_the_top_eV": -0.11, "rev-vdW-DF2_prefactor_over_the_top_at_300_°C_per_s": "4.8e+12", "log10_rate_constant_per_s": {"rev-vdW-DF2": [4.8, 6.2, 7.1], "r²SCAN+rVV10": [3.5, 5.1, 6.2], "optB88-vdW": [4.6, 6.0, 7.0], "RPBE": [4.9, 6.2, 7.2], "range": [1.4, 1.1, 1.0], "range_without_RPBE": [1.3, 1.1, 0.9]}}}, "in_rev-vdW-DF2": {"apart": {"cyclo[CCHCH(O)CHCH]*": "O to 1 Ru; C to 1 Ru (×2); C to 2 Ru (×2)", "O*": "O to 3 Ru", "OH*": "O to 3 Ru", "cyclo[CCCH(O)CHCH]*": "O to 2 Ru; C to 2 Ru (×2); C to 1 Ru (×2)"}, "along_the_path": {"before": {"eV_against_the_top_on_the_structures_mesh": -1.73, "parting_C4–H5_Å": 1.09, "forming_H5–O11_Å": 2.51, "bonded": "O to 1 Ru; C to 1 Ru (×2); C to 2 Ru (×2); O to 3 Ru"}, "top": {"eV_against_the_top_on_the_structures_mesh": 0.0, "parting_C4–H5_Å": 1.74, "forming_H5–O11_Å": 1.06, "bonded": "O to 1 Ru; C to 1 Ru (×2); C to 2 Ru (×2); O to 2 Ru"}, "after": {"eV_against_the_top_on_the_structures_mesh": -0.03, "parting_C4–H5_Å": 3.11, "forming_H5–O11_Å": 0.97, "bonded": "O to 1 Ru; C to 1 Ru (×2); C to 2 Ru (×2); O to 3 Ru"}}, "at_the_top": {"bonds_to_the_slab_Å": {"O1–Ru(s)": [1.94], "C4–Ru(s)": [2.06], "C6–Ru(s)": [2.04, 2.22], "C7–Ru(s)": [2.26, 2.26], "C9–Ru(s)": [2.19], "O11–Ru(s)": [2.08, 2.09]}, "own_bonds_Å": {"O1–C2": 1.4, "C2–C4": 1.55, "C4–C6": 1.41, "C6–C7": 1.49, "C2–C9": 1.54, "C7–C9": 1.45}, "bader_charge_e": -1.68, "bader_charges_e": {"O1": -0.95, "C2": 0.55, "C4": -0.3, "C6": -0.28, "C7": -0.23, "C9": -0.12, "O11": -1.0}, "work_function_eV": {"clean": 5.2, "with_it": 4.93}, "d_band_centre_of_the_bonded_atoms_when_clean_eV": -1.38, "largest_move_of_a_slab_atom_Å": 0.15, "wavenumbers_cm-1": "109i 132 183 209 271 328 368 377 431 458 463 537 601 677 727 802 834 858 883 900 940 1003 1014 1016 1139 1187 1197 1255 1257 2020 2683 2863 3049", "structure_Å": "O1 0.00 0.00 1.99; C2 -1.33 -0.03 2.44; H3 -1.31 0.06 3.55; C4 -2.20 1.07 1.79; H5 -1.59 2.70 1.87; C6 -3.44 0.52 1.41; C7 -3.40 -0.96 1.61; H8 -4.28 -1.54 2.02; C9 -2.06 -1.32 2.02; H10 -1.85 -2.24 2.57; O11 -1.09 3.54 1.47; Ru(s) 0.19 -0.15 0.06; Ru(s) -2.14 1.18 -0.27; Ru(s) -4.81 1.27 0.09; Ru(s) -2.13 -1.52 -0.16; Ru(s) -4.89 -1.52 0.00; Ru(s) -2.17 3.93 -0.27; Ru(s) 0.10 2.63 0.02"}}, "run_times": ["a search for a fragment's poses with the learned potential PET-MAD (66 atoms): 391 s on 16 vCPUs (AMD EPYC).", "a search for a step's saddles with the learned potential PET-MAD (67 atoms): 638 s on 16 vCPUs (Intel Xeon).", "rev-vdW-DF2 search for a saddle and its ends in our DFT code, with the learned potential PET-MAD choosing the steps, 2 runs (67 atoms): 277 to 614 s each on 16 vCPUs (AMD EPYC).", "rev-vdW-DF2 relaxation of a slab in our DFT code (56 atoms): 27 s on 16 vCPUs (AMD EPYC).", "rev-vdW-DF2 single point on a slab in our DFT code, with a search for lower electronic states, 3 runs (56 to 67 atoms): 19 to 286 s each on 16 vCPUs (AMD EPYC, Intel Xeon).", "r²SCAN+rVV10 single point on a slab in our DFT code, with a search for lower electronic states, 2 runs (56 to 67 atoms): 134 to 505 s each on 16 vCPUs (AMD EPYC, Intel Xeon).", "optB88-vdW single point on a slab in our DFT code, with a search for lower electronic states, 2 runs (56 to 67 atoms): 45 to 65 s each on 16 vCPUs (AMD EPYC, Intel Xeon).", "RPBE single point on a slab in our DFT code, with a search for lower electronic states, 2 runs (56 to 67 atoms): 65 to 88 s each on 16 vCPUs (Intel Xeon).", "searches for saddles and their ends with a learned potential, and not DFT (67 atoms): 12 s on one shared H100.", "rev-vdW-DF2 force constants of an adsorbate by finite differences in our DFT code, 2 runs (67 atoms): 446 to 667 s each on 16 vCPUs (Intel Xeon)."]}